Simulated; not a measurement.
{"film": "amorphous In–Ga–Zn oxide (In:Ga:Zn = 5:1:3)", "defect": "one added H", "method": "Plane-wave PAW DFT in VASP 6.6.1, with the potentials In_d, Ga_d_GW, Zn, O and H, at 450 eV, in a periodic amorphous cell of about 72 metal atoms, made self-consistent at the one k-point (¼, ¼, ¼). Each run begins with a rough one in PBEsol, which in a charged cell gives a BRMIX warning, as it starts from neutral atoms. Every run is a single point at a structure that r²SCAN relaxed in our DFT code, in a cell that a learned potential had quenched. A defect's structure is a minimum from a search about one site. It needn't be the lowest there, nor its charge the stable one. The cell has one defect for about 100 O, and a uniform background cancels any charge. Its O are matched to the perfect film's by the least movement, which also names any vacant site, and a distance from the defect is from the nearest of that site and its H. r²SCAN and LAK are meta-GGAs, and HSE06 is a screened hybrid. A quadrupole coupling, as NMR sees it, is C_Q = eQV_zz/h, where V_zz is the largest principal value in size of the electric field gradient at the nucleus, with the atoms at rest and no spin. η is that tensor's asymmetry, from 0 to 1, and near 1 the sign of C_Q means little. Q is 2.85783 for ²H, −25.58 for ¹⁷O, 772 for ¹¹⁵In, 107 for ⁷¹Ga and 122 for ⁶⁷Zn, in mb (Pyykkö, Mol. Phys. 116, 1328, 2018), the last good to 8%. The cores are frozen, so their polarisation is left out. The atoms described are any H, any hydroxyl's O, the nearest metal to any H on metal and, where electrons are trapped, the nearby metal or pair of metals whose spheres gain most s electrons in r²SCAN. Beside an H, those must also match the metals that hold the electrons in our DFT code. If that leaves no O or no metal, the most changed one is added, which is that within 4 Å whose 1s level the defect moves most, up or down. In, Ga and Zn count as bonded to O within 2.65, 2.35 and 2.5 Å, and to H within 2.45, 2.2 and 2.25, and H to O within 1.3.", "film's_making": "The film is modelled by 6 cubic, periodic and stoichiometric cells of 168 atoms, with no surface and no hydrogen of their own. A learned potential cooled each from a melt, at 10 K/ps from 1,900 to 700 K, at no pressure. 2 more of this film's cells were dropped for beginning to crystallise. r²SCAN relaxed the cells to zero pressure, though a cube keeps a shear stress of about 1 GPa, and aged them: it put a vacancy (neutral, and +2) or a proton at each O, or a hydride beside each metal atom, relaxed, undid that and relaxed again, and kept any form that was over 0.04 eV lower with no O–O or metal–metal bond. A wider search can still find lower ones. A sputtered or ALD film isn't made so, and its structure may differ.", "known_errors": "Against PySCF's r²SCAN with all electrons in 11 small molecules, the gradients at In, Ga and Zn were on average 10 to 12% too small with the usual potentials, and 2 to 4% with semicore ones, which free the next s and p shells. With either they were about 4% too small at O, and 3% too large at H. In four cells of amorphous InGaZnO₄, semicore potentials raised In's by 10%, Ga's by 9% and Zn's by 4%. No value here is corrected for that. In five defects' cells with the usual potentials, a cutoff of 600 eV or four k-points moved an element's in r²SCAN by under 1% on average. No larger cell was tried, and no second code has repeated a film.", "lab_check": "Against seven measured couplings of Zn, Ga and O in crystalline oxides and hydroxides, r²SCAN's median miss was 20%, which misses our bar of 15%, LAK's 20% and HSE06's 18%. r²SCAN's were 20 to 26% too small at three Ga, 43% at the one Zn, and up to 17% too large at three O. With semicore potentials, which we tried afterwards, its median miss was 18%. We found none at In or H, or in a film.", "series": "Quadrupole couplings: added H atoms in amorphous In–Ga–Zn oxide (In:Ga:Zn = 5:1:3)", "cell": {"name": "cell 6, site 143, from a search of the whole cell", "atoms_with_no_defect": "In40 Ga8 Zn24 O96", "side_Å": 12.89, "film's_density_g/cm³": 6.31}, "charge": "−1", "hydrogen_is": "a hydroxyl", "atoms_within_4_Å_of_the_defect_or_described_below,_by_their_numbers_in_this_cell,_xyz_in_Å": "H 168: 0.00 0.00 0.00; O 142: 0.72 0.20 -0.67; O 118: -1.40 -0.54 0.66; Zn 55: 1.25 -1.74 -0.85; In 13: -0.43 0.72 -2.44; Ga 40: -2.15 -1.51 -0.86; O 101: -0.54 -2.58 -0.90; O 99: -2.28 0.19 -1.67; In 17: -2.35 1.33 0.92; O 163: 1.94 0.07 2.10; Zn 57: 0.51 2.94 -0.40; In 39: 2.98 0.76 0.34; O 139: -0.79 2.83 1.04; Zn 61: -1.62 -1.70 2.13; O 90: 1.73 -2.63 0.87; O 165: 1.98 2.50 0.86; Ga 47: 1.58 -1.69 2.46; O 155: 0.64 2.54 -2.25; O 143: 3.25 -0.99 -0.79; O 84: -0.04 -1.62 3.26; In 37: 0.92 2.51 2.58; O 145: -0.38 -0.94 -3.69; Zn 70: 0.05 -3.82 0.64; Zn 51: -3.76 0.38 2.81", "about_this_form": ["Unlike most, this form came from a search of the whole cell, and its H lies within 3.5 Å of the site.", "In r²SCAN this form's highest filled level lies over the conduction edge or within 0.3 eV of it, so in a larger cell the band may take its electrons.", "Its H is bonded as at charge +1, and metals nearby trap the two further electrons. Except in Ga-rich films with no In, such forms nearly always lie over their site's form at +1 in HSE06, even with the Fermi level at the conduction edge."], "nuclei": [{"nucleus": "²H of atom 168", "is": "a hydroxyl's H", "neighbours_(and_how_many_O_each_metal_has)": "nearest O at 1.007 and 1.63 Å; its O has Zn at 2.02 Å (5 O), In at 2.17 Å (5 O), In at 2.54 Å (6 O)", "C_Q_MHz": {"r²SCAN": 0.179, "LAK": 0.176, "HSE06": 0.179}, "η": {"r²SCAN": 0.05, "LAK": 0.05, "HSE06": 0.05}}, {"nucleus": "¹⁷O of atom 142", "is": "a hydroxyl's O", "neighbours_(and_how_many_O_each_metal_has)": "Zn at 2.02 Å (5 O), In at 2.17 Å (5 O), In at 2.54 Å (6 O); H at 1.007 Å", "from_the_defect_Å": 1.01, "in_the_perfect_film": "Zn at 2.00 Å (5 O), In at 2.11 Å (5 O), In at 2.20 Å (5 O)", "moved_from_there_Å": 0.44, "in_the_perfect_film_in_r²SCAN": {"C_Q_MHz": 3.03, "η": 0.84}, "C_Q_MHz": {"r²SCAN": -3.83, "LAK": -4.18, "HSE06": -3.79}, "η": {"r²SCAN": 0.41, "LAK": 0.35, "HSE06": 0.46}}, {"nucleus": "¹¹⁵In of atom 17", "is": "a metal with a share of the trapped electrons", "neighbours": "O at 2.12, 2.14 and 2.16 Å; nearest metal Zn at 2.54 Å", "from_the_defect_Å": 2.86, "in_the_perfect_film": "O at 2.00, 2.11, 2.14, 2.19 and 2.20 Å; nearest metal Zn at 2.98 Å", "moved_from_there_Å": 1.09, "s_electrons_gained_in_r²SCAN": 0.17, "in_the_perfect_film_in_r²SCAN": {"C_Q_MHz": -192, "η": 0.12}, "C_Q_MHz": {"r²SCAN": 314, "LAK": 319, "HSE06": 332}, "η": {"r²SCAN": 0.72, "LAK": 0.76, "HSE06": 0.73}}, {"nucleus": "⁶⁷Zn of atom 51", "is": "a metal with a share of the trapped electrons", "neighbours": "O at 1.95, 1.99 and 2.05 Å; nearest metal In at 2.54 Å", "from_the_defect_Å": 4.71, "in_the_perfect_film": "O at 1.93, 1.94, 1.99 and 2.04 Å; nearest metal Zn at 2.86 Å", "moved_from_there_Å": 0.24, "s_electrons_gained_in_r²SCAN": 0.07, "in_the_perfect_film_in_r²SCAN": {"C_Q_MHz": 20.2, "η": 0.3}, "C_Q_MHz": {"r²SCAN": 10.2, "LAK": 11.0, "HSE06": 11.2}, "η": {"r²SCAN": 0.84, "LAK": 0.64, "HSE06": 0.6}}], "other_atoms_within_4_Å": {"columns": "the atom (and its neighbours), its distance from the defect in Å, C_Q in MHz in the perfect film in r²SCAN, the same here in r²SCAN, LAK and HSE06, and η here in r²SCAN", "rows": ["O 118 (InGaZn, was InZn2) 1.63 4.10 -2.21 -2.13 2.38 0.97", "Zn 55 (5 O) 2.30 22.4 -11.5 -11.6 -11.6 0.17", "In 13 (5 O) 2.58 356 -192 -190 -202 0.55", "Ga 40 (5 O, was 4 O) 2.76 18.6 9.6 9.7 9.9 0.10", "O 101 (InGaZn2) 2.79 -3.66 -2.57 -2.53 -2.61 0.88", "O 99 (InGaZn, was In2GaZn) 2.83 -2.72 5.25 4.98 5.45 0.07", "O 163 (In2Ga, was In3Ga) 2.86 -2.65 -2.45 -2.34 -2.53 0.35", "Zn 57 (4 O) 3.01 -19.1 -19.9 -20.3 -21.1 0.64", "In 39 (6 O, was 5 O) 3.09 -178 -168 -169 -176 0.55", "O 139 (In3Zn) 3.12 1.91 -2.00 -1.91 -2.11 0.79", "Zn 61 (4 O) 3.17 27.3 -13.8 -14.0 -14.3 0.62", "O 90 (InGaZn2) 3.27 2.85 3.49 3.29 3.65 0.39", "O 165 (In2Zn2) 3.30 -1.93 -2.22 -2.02 -2.36 0.44", "Ga 47 (4 O, was 5 O) 3.37 10.6 15.1 15.1 15.4 0.45", "O 155 (In2Zn2) 3.45 1.19 0.60 0.64 0.55 0.95", "O 143 (In2Zn2) 3.48 3.39 4.03 3.78 4.17 0.33", "O 84 (GaZn3) 3.64 1.61 -2.29 -2.19 -2.43 0.53", "In 37 (5 O, was 6 O) 3.72 -270 -281 -280 -295 0.54", "O 145 (In3) 3.82 5.91 5.81 5.35 6.14 0.29", "Zn 70 (4 O) 3.88 26.2 -21.1 -21.5 -22.0 0.97"]}, "run_times": ["r²SCAN ground state, with core levels and field gradients, in VASP, 2 runs (168 to 169 atoms): 410 to 766 s each on 16 vCPUs (AMD EPYC).", "LAK ground state, with core levels and field gradients, in VASP (169 atoms): 781 s on 16 vCPUs (AMD EPYC).", "HSE06 ground state, with core levels and field gradients, in VASP (169 atoms): 2,560 s on 16 vCPUs (AMD EPYC)."]}